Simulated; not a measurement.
{"formula": "OsAs2", "space_group": "Pnnm", "property": "the band gap in LAK, TASK, mTASK or HLE17, semilocal stand-ins for a hybrid", "method": {"name": "a meta-GGA made for gaps, starting from the crystal as relaxed in r²SCAN", "program": "VASP 6.6.1", "settings": {"functional": "HLE17"}, "run_in": "HLE17", "in_general": "Each meta-GGA is self-consistent on the ground state's structure and magnetic order, without spin–orbit coupling. In our tests against measured gaps, mean errors for s–p semiconductors and wide-gap insulators were: TASK +0.1 and −0.5 eV, mTASK +0.4 and +0.5, LAK −0.2 and −2.4, HLE17 −0.3 and −1.7, and r²SCAN −0.6 and −2.5. All were low for oxides with empty d shells, and TASK averaged −0.7 in oxides and fluorides. VASP gives the levels, and our own scripts find the band edges. Any check in GPAW calls Libxc through a wrapper of our own for LAK and HLE17, and makes some of its PAW files afresh.", "caveats": ["HLE17's authors scaled its exchange and correlation empirically, partly to match semiconductors' measured band gaps, and this crystal may have been among those used."]}, "structure": {"cell": {"a": 5.42, "b": 6.208, "c": 3.041}, "sites": [["Os", "2a", 0, 0, 0], ["As", "4g", 0.171, 0.3664, 0]], "relaxed_in": "r²SCAN", "starting_structure": "a measured one from the Crystallography Open Database"}, "values": {"band_gap_in_HLE17_in_eV": 0.67, "excess_of_the_least_direct_gap_over_the_band_gap_in_HLE17_in_eV": 0.29}, "notes_on_the_results": {"notes": ["Band gap in HLE17, by VASP, on the structure that r²SCAN gave: 0.67 eV, indirect, from a point near k = (0, 0.39, 0.18) to a point near k = (0.5, 0.5, 0.28). The least direct gap is 0.96 eV, at a point near k = (0, 0.26, 0.24). Here k is in the reciprocal axes of the conventional cell.", "Band gap in r²SCAN itself, by our DFT code in the ground state: 0.80 eV, indirect, from a point near k = (0, 0.37, 0.19) to a point near k = (0, 0, 0.21)."]}, "run_times": {"this_calculation": ["VASP, HLE17 ground state and band-edge search (6 atoms, 168 k-points): 3.7 min on 16 vCPUs (AMD EPYC)."]}}